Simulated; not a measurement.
{"formula": "InAlN2", "space_group": "Pna2_1", "property": "orbital make-up of the electronic states", "method": {"name": "r²SCAN, with Löwdin's projections of the states", "program": "our DFT code", "known_error": "In our tests on 61 crystals, our DFT code and VASP agreed within 0.05 eV on a centre and 1 point on a share nine times in ten, but another choice of orbitals often changes a share by 10 to 60% of itself, and typically moves a centre by 0.1 eV, or by 0.3 for an early metal's d and 0.7 for a metal's p."}, "notes": ["Our DFT code projects the states on free atoms' orbitals, made orthogonal by Löwdin's method, and our own script averages over energy, so counts and shares are approximate.", "A shell's centre is the mean energy of the middle 80% of its filled states, over all its element's atoms, and its marks are the means around their 10% and 90% points. Its count includes its share of the bonds, so a formally empty shell has one too.", "What a shell has below the lowest energy that is counted, as in the 2s bands of N, O and F, is left out, so its count can be short.", "Energies are from the valence-band top, and states are counted down to −12 eV, or −17 for In 5s. A shell may have gaps between its marks, so its centre is a mean and needn't be a level. Weight in a distant band can pull a mark far out, and the centre too.", "The shares of the highest filled and the lowest empty state are means over any states that are degenerate with them. Those within 0.3 eV can differ, since a flatter band nearby can outweigh that state.", "These states are calculated without spin–orbit coupling, which would split In 5p.", "The remaining notes are on the crystal's structure and ground state.", "The gap in r²SCAN is typically 20 to 30% too narrow, by our tests."], "caution": "Some of these results are doubtful; see the notes after them.", "structure": {"cell": {"a": 5.715, "b": 6.646, "c": 5.359}, "sites": [["In", "4a", 0.0907, 0.1235, 0], ["Al", "4a", 0.0761, 0.6256, 0.0029], ["N", "4a", 0.0596, 0.6032, 0.3544], ["N", "4a", 0.1042, 0.147, 0.4061]], "relaxed_in": "r²SCAN", "starting_structure": "a calculated one from the Materials Project"}, "values": {"filled_shells": {"In 5s": {"electrons_per_atom": 0.7, "centre_eV": -5.22, "lower_mark_eV": -13.8, "upper_mark_eV": -2.2}, "In 5p": {"electrons_per_atom": 1.0, "centre_eV": -2.61, "lower_mark_eV": -7.2, "upper_mark_eV": -0.6}, "Al 3p": {"electrons_per_atom": 0.9, "centre_eV": -3.24, "lower_mark_eV": -9.0, "upper_mark_eV": -1.1}, "N 2p": {"electrons_per_atom": 4.4, "centre_eV": -2.1, "lower_mark_eV": -4.7, "upper_mark_eV": -0.4}}, "shares_within_0.3_eV_of_the_valence_band_top_percent": {"N 2p": 91, "In 5p": 4, "Al 3p": 1, "the rest": 4}, "shares_within_0.3_eV_of_the_conduction_band_bottom_percent": {"In 5s": 31, "N 2p": 18, "In 5p": 3, "Al 3p": 1, "the rest": 47}, "shares_of_the_highest_filled_state_percent": {"N 2p": 94, "In 5p": 2, "the rest": 4}, "shares_of_the_lowest_empty_state_percent": {"In 5s": 34, "N 2p": 12, "the rest": 53}}, "ground_state": {"method": "r²SCAN", "program": "our DFT code", "energy_above_hull_meV_per_atom": 13, "magnetic_order": "none"}, "notes_on_the_results": {"notes": ["The rest of the states lies in shells that aren't named, such as most elements' outer s, or in no orbital, as between the atoms. At the conduction-band bottom it is so large that the named shells are a poor description."]}, "run_times": {"this_property": ["Our DFT code, r²SCAN single point with density of states (16 atoms, 100 k-points, 990-point k-mesh for the density of states): 23 s on 16 vCPUs (AMD EPYC)."]}}